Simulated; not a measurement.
{"formula": "K3FeO2", "space_group": "P4_12_12", "property": "a calculation that gave no result", "of": {"calculation": "magnetocrystalline anisotropy", "settings": {"functional": "r2SCAN", "self-consistent": false}}, "method": {"name": "magnetocrystalline anisotropy, for the crystal as relaxed in r²SCAN", "program": "dft"}, "notes": ["The remaining notes are on the crystal's structure and ground state.", "A real form can lie above another if it is made at high pressure or temperature. DFT can also misrank two forms, as r²SCAN puts rutile above anatase, and hcp Co above bcc.", "r²SCAN can choose the wrong magnetic order, or give one to a crystal that really has none.", "r²SCAN puts the magnetic metals Cr, Fe and Co too low in energy beside many of their compounds, so this crystal's energy above the hull may be too high."], "caution": "The crystal's structure or ground state is in some doubt; see the notes after the results.", "structure": {"cell": {"a": 6.087, "c": 14.367}, "sites": [["K", "4a", 0.0112, 0.0112, 0], ["K", "8b", 0.0041, 0.4962, 0.625], ["Fe", "4a", 0.5002, 0.5002, 0], ["O", "8b", 0.2053, 0.2064, 0.2477]], "relaxed_in": "r²SCAN", "starting_structure": "a measured one from the Crystallography Open Database"}, "ground_state": {"method": "r²SCAN", "program": "dft", "energy_above_hull_meV_per_atom": 36, "magnetic_order": "antiferromagnetic"}, "notes_on_the_results": {"notes": ["The anisotropy is not settled, since the spins' response to spin–orbit coupling comes out unstable. An unstable response may be the method's fault, or the calculated collinear order may be no minimum.", "The remaining notes are on the crystal's structure and ground state.", "Another structure of this formula, one built by analogy with a form of K₃CoO₂, in space group Pnma, lies 11 meV per atom below the crystal.", "Without a U, the gap in r²SCAN of a compound with moments on an open d shell can be several times too narrow."]}, "run_times": {"this_calculation": ["r²SCAN single point with force-theorem magnetic anisotropy, stopped by an error, 3 runs (24 atoms, 16 k-points, spin-polarised): 72 s to 1.9 min each on 16 vCPUs (AMD EPYC), summing to 4.4 min."]}}